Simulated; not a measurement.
{"formula": "Ti6O11(OH)2", "space_group": "C2/m", "property": "dielectric response", "method": {"name": "r²SCAN perturbation theory, at 0 K", "program": "dft", "known_error": "In our tests against measurements, in r²SCAN, electronic permittivities under 5, in transition metals' compounds, were typically 10% off (4 crystals), and static ones from 20 to 40 were 16% off (20, mostly measured at room temperature), but no tested crystal was molecular or hydrogen-bonded."}, "notes": ["Harmonic stretches of bonds to H lie several per cent above the real ones.", "Any group that turns in the real crystal, and would add to the static permittivity, is held here in one orientation.", "The indices and the reflectance, at normal incidence, hold well below the gap and above the vibrations, and the polarisability is by Clausius and Mossotti's relation. A single permittivity is a mean over directions, and the single index and the reflectance follow from the mean electronic permittivity. The principal indices are listed lowest first, and the birefringence is their spread.", "Tensors have x along a and y in the plane of a and b, and a Born tensor is that of the atom at its site's listed position, with a row for each direction of the field. An element's sites are numbered in the structure's order.", "The listed frequencies are harmonic, at Γ and transverse, with each degenerate set given once. Stability away from Γ wasn't calculated.", "The remaining notes are on the crystal's structure and ground state.", "In a wide-gap oxide of Ti, V, Nb, Ta, Mo or W, the gap in r²SCAN is typically 0 to 15% below the measured edge of absorption, by our tests."], "caution": "Some of these results are doubtful; see the notes after them.", "structure": {"cell": {"a": 14.744, "b": 3.732, "c": 9.311, "beta": 97.46}, "sites": [["Ti", "4i", 0.1147, 0, 0.0914], ["Ti", "4i", 0.1656, 0, 0.4473], ["Ti", "4i", 0.2284, 0, 0.7712], ["O", "2a", 0, 0, 0], ["O", "4i", 0.0636, 0, 0.3009], ["O", "4i", 0.1249, 0, 0.6178], ["O", "4i", 0.1703, 0, 0.9233], ["O", "4i", 0.237, 0, 0.2505], ["O", "4i", 0.2971, 0, 0.5654], ["O", "4i", 0.357, 0, 0.8747], ["H", "4i", 0.0009, 0, 0.6859]], "relaxed_in": "r²SCAN", "starting_structure": "a calculated one from the Materials Project"}, "values": {"static_permittivity": 20.8, "electronic_permittivity": 4.62, "ionic_permittivity": 16.1, "refractive_index": 2.15, "principal_refractive_indices": [2.063, 2.173, 2.213], "birefringence": 0.149, "reflectance_below_the_gap": 0.133, "electronic_polarisability_Å3_per_formula_unit": 33.2, "static_permittivity_tensor": [[14.1, 0, 0.2], [0, 24.1, 0], [0.2, 0, 24.1]], "electronic_permittivity_tensor": [[4.26, 0, -0.06], [0, 4.72, 0], [-0.06, 0, 4.89]], "born_charges_e": [{"site": "Ti1", "mean": 6.2, "tensor": [[6.58, 0, 0.67], [0, 6.22, 0], [-0.4, 0, 5.79]]}, {"site": "Ti2", "mean": 4.73, "tensor": [[3.1, 0, 0.3], [0, 5.28, 0], [-0.32, 0, 5.83]]}, {"site": "Ti3", "mean": 5.17, "tensor": [[4.05, 0, -1.03], [0, 5.29, 0], [0.44, 0, 6.18]]}, {"site": "O1", "mean": -3.11, "tensor": [[-6.78, 0, -3.14], [0, -0.77, 0], [-1.45, 0, -1.79]]}, {"site": "O2", "mean": -1.87, "tensor": [[-2.12, 0, -0.56], [0, -0.91, 0], [-0.41, 0, -2.59]]}, {"site": "O3", "mean": -2.32, "tensor": [[-1.75, 0, 0.33], [0, -0.91, 0], [-0.19, 0, -4.31]]}, {"site": "O4", "mean": -2.76, "tensor": [[-2.85, 0, 2.84], [0, -0.98, 0], [2.39, 0, -4.44]]}, {"site": "O5", "mean": -2.76, "tensor": [[-1.58, 0, -0.15], [0, -4.38, 0], [-0.08, 0, -2.32]]}, {"site": "O6", "mean": -2.55, "tensor": [[-1.44, 0, -0.05], [0, -4.38, 0], [0.05, 0, -1.84]]}, {"site": "O7", "mean": -2.9, "tensor": [[-1.91, 0, -0.61], [0, -5.15, 0], [-0.69, 0, -1.64]]}, {"site": "H", "mean": 0.62, "tensor": [[1.33, 0, -0.18], [0, 0.3, 0], [-0.06, 0, 0.24]]}], "infrared_active_frequencies_cm-1": [119, 128, 173, 182, 200, 225, 237, 240, 251, 258, 273, 292, 310, 327, 375, 393, 430, 461, 488, 494, 515, 523, 541, 613, 635, 683, 791, 842, 1001, 3569], "permittivity_that_each_adds": [0.11, 0.38, 0.15, 0.76, 0.01, 1.18, 0.06, 0.12, 2.7, 1.12, 0.57, 2.11, 0.07, 0.03, 0.56, 0.5, 3.31, 0.08, 0.06, 0.01, 0.55, 0.16, 0.39, 0.09, 0.0, 0.76, 0.15, 0.05, 0.08, 0.02], "other_optical_frequencies_cm-1": [122, 124, 167, 175, 187, 206, 219, 250, 250, 259, 266, 295, 313, 336, 368, 395, 426, 446, 472, 477, 514, 518, 587, 593, 634, 664, 755, 855, 896, 3559], "highest_polar_longitudinal_frequency_cm-1": 3595}, "ground_state": {"method": "r²SCAN", "program": "dft", "energy_above_hull_meV_per_atom": 36, "magnetic_order": "none"}, "notes_on_the_results": {"notes": ["The k-mesh may be coarse for the vibrations. It wasn't refined further, since a small error in their forces would change the static permittivity by under 4%.", "Of the 16.1 that the ions add to the mean permittivity, 3.31 comes from the vibration at 430 cm⁻¹ (kinetic energy 86% O and 14% Ti), 2.70 from that at 251 cm⁻¹ (63% O and 35% Ti) and 2.11 from that at 292 cm⁻¹ (78% O and 22% Ti). The lowest vibration that adds 0.1 or more is at 119 cm⁻¹ (54% Ti and 45% O), and adds 0.11. The polar vibrations' mean frequency, weighted by what each adds and taken over inverse squares, is 277 cm⁻¹.", "The lowest optical vibration's kinetic energy is 54% Ti and 45% O, and the highest one's 94% H.", "The structure's symmetry forbids piezoelectricity."]}, "run_times": {"this_property": ["r²SCAN DFPT Γ-point phonons, permittivity and Born charges with their ground state (21 atoms, 40 k-points, further k-points of its own for the field's response): 58 s on 16 vCPUs (AMD EPYC)."]}}